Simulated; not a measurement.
{"material": "I4/mmm NbGa₃(112) on Pnma Pd₃B(010)", "family": "joints between two conductors", "design": {"substrate": "Pd3B", "film": "NbGa3", "fit": 1}, "method": "One abrupt interface between two stoichiometric slabs in vacuum, at 0 K, with the film strained to the substrate. Indices are on the axes of each space group's standard setting. Each crystal was relaxed beforehand in r²SCAN+rVV10 in VASP. The learned potential PET-MAD ranked its faces and endings, and with D3 chose the arrangement, and but for magnetic metals and some other magnets set the film's thinning and inner displacements and each slab's far face, which DFT holds as they are. r²SCAN+rVV10 in our DFT code (PAW, 480 eV, dipole correction) relaxed up to 6 Å on each side of the interface, and the same atoms of each slab alone, for up to three pairs of endings. The values are those of the pair with the highest work of separation less the cost of its two cuts, which is the potential's less what the bare slabs gain in DFT.", "check_against_measurements": {"summary": "The works were compared with published values for 30 pairs. The 6 pairs of solid elements, whose values rest on estimated surface energies, were 0.27 J/m² off (root mean square), but the 24 of a metal on a carbide, nitride or boride, mostly measured as liquid drops and then raised by 28% (the median by which the solid metals' calculated surface energies exceed their liquids' measured surface tensions), were 1.3 J/m² too high on average, and their differences hardly beat predicting none (1.15 against 1.26 J/m²). The work functions of 41 faces, nearly all of elements, were 0.31 eV off, and 0.11 eV too low on average. Works between other compounds, and the distance, are unchecked. About a fifth of the library was added after this comparison: most of its magnets, ordered alloys and semimetals, every crystal of over 24 atoms, and those with Pr, Nd or a noble gas.", "properties": {"work of separation": {"bar": "missed, with an error in a change of 1.18 J/m², against a bar of 0.45 and 1.44 for predicting no change", "least_change_taken_as_resolved": "1.45 J/m²"}, "contact potential": {"bar": "missed, with an error in a change of 0.41 eV, against a bar of 0.30 and 0.82 for predicting no change", "least_change_taken_as_resolved": "0.45 eV"}}}, "warnings": ["Nothing tests how far the two crystals would react in time, or whether this interface could be grown. Other faces, endings or oxygen contents can give very different values."], "substrate": {"formula": "Pd3B", "space_group": "Pnma", "lattice_lengths_A": [5.474, 7.608, 4.852], "face": "(010)", "cells_in_the_ending": 1, "outer_planes_before_relaxing": "Pd₂, Pd₂B₂ at 1.4 Å, Pd₂ at 2.7 Å", "on_the_relaxed_bare_face": "each element's outermost atom lies at a depth of 0.0 Å for Pd and 1.3 Å for B", "bare_work_function_eV": 4.39}, "film": {"formula": "NbGa3", "space_group": "I4/mmm", "lattice_lengths_A": [3.779, 3.779, 8.69], "face": "(112)", "cells_in_the_ending": 1, "outer_planes_before_relaxing": "NbGa₃, NbGa₃ at 2.3 Å", "on_the_relaxed_bare_face": "each element's outermost atom lies at a depth of 0.0 Å for Ga and 0.4 Å for Nb", "note": "The lattice lengths are the unstrained crystal's, and the bare levels the strained film's.", "bare_work_function_eV": 4.32}, "fit": "1 cell of NbGa₃(112) on 1 of Pd₃B(010), with [11-1] along [001], in 26.6 Å² and 56 atoms; the film is strained by +2.4% and −4.9% in the plane and +1.4% along its normal", "values": {"work_of_separation_J_per_m2": 3.22, "shortest_distance_across_A": 2.43, "contact_potential_eV": -0.08}, "standard_errors": {}, "definitions": {"work_of_separation_J_per_m2": "The energy to part the interface into two relaxed slabs, with the film still strained.", "shortest_distance_across_A": "The shortest distance between an atom of the substrate and one of the film.", "contact_potential_eV": "The film's work function less the substrate's, on the bare faces that join."}, "search": ["the learned potential PET-MAD, with D3's dispersion, relaxed 32 placings, and has a work of separation of 3.51 J/m² for this one", "Pd₃B ends, before relaxing and in one cell of its face, in Pd₂, Pd₂B₂ at 1.4 Å, Pd₂ at 2.7 Å", "NbGa₃ ends, before relaxing and in one cell of its face, in NbGa₃, NbGa₃ at 2.3 Å"], "other_endings": [], "bonding": "shortest distance across 2.43 Å (Ga–Pd, the film's atom first); contacts within 1.17 times their covalent radii and 0.7 Å of both atoms' shortest: Ga–Pd 26.4 per nm² at 2.43–2.98 Å, Nb–Pd 11.3 per nm² at 3.02–3.10 Å", "structure": {"cell_A": [[4.852, 0.0, 0.0], [0.0, 5.474, 0.0], [0.0, 0.0, 40.96]], "symbols": "Pd Pd Pd Pd B B Pd Pd Pd Pd Pd Pd B B Pd Pd Pd Pd Pd Pd B B Pd Pd Pd Pd Pd Pd B B Pd Pd Nb Ga Ga Ga Nb Ga Ga Ga Nb Ga Ga Ga Nb Ga Ga Ga Nb Ga Ga Ga Nb Ga Ga Ga", "substrate_atoms": 32, "positions_from_the_learned_potential_A": [[1.58, 4.43, 6.68], [0.83, 1.69, 6.68], [4.05, 5.22, 7.91], [3.22, 2.49, 7.91], [0.32, 3.32, 7.99], [2.09, 0.59, 7.98], [0.86, 1.75, 9.35], [1.56, 4.48, 9.36], [3.99, 3.69, 10.38], [3.29, 0.95, 10.38], [0.76, 0.21, 11.75], [1.66, 2.94, 11.75], [4.54, 2.13, 11.75], [2.74, 4.86, 11.75], [3.27, 0.98, 13.11], [4.01, 3.72, 13.11], [1.58, 4.49, 14.2], [0.85, 1.75, 14.2], [4.09, 5.27, 15.56], [3.19, 2.53, 15.56], [0.31, 3.35, 15.56], [2.11, 0.61, 15.56], [0.88, 1.81, 16.96], [1.55, 4.55, 16.94], [3.99, 3.74, 17.92], [3.3, 0.99, 17.94], [0.83, 0.25, 19.49], [1.67, 3.0, 19.52], [4.63, 2.14, 19.13], [2.73, 4.86, 19.22], [3.32, 1.03, 20.63], [4.09, 3.76, 20.59], [4.63, 1.28, 33.83], [4.62, 4.02, 34.28], [2.18, 2.59, 34.0], [2.18, 5.45, 34.0], [1.09, 4.02, 31.66], [1.17, 1.28, 31.65], [3.53, 5.35, 31.69], [3.53, 2.68, 31.68], [2.44, 1.29, 29.36], [2.44, 4.02, 29.36], [0.01, 2.64, 29.36], [0.01, 5.4, 29.36], [3.79, 4.02, 27.05], [3.78, 1.28, 27.06], [1.36, 5.38, 27.07], [1.35, 2.66, 27.09], [0.27, 1.28, 24.78], [0.3, 4.01, 24.76], [2.64, 2.65, 24.81], [2.66, 5.42, 24.75], [1.6, 4.08, 22.41], [1.21, 1.41, 21.85], [4.04, 5.3, 22.66], [3.9, 2.58, 22.7]], "relaxed_positions_A": [[1.58, 4.43, 6.68], [0.83, 1.69, 6.68], [4.05, 5.22, 7.91], [3.22, 2.49, 7.91], [0.32, 3.32, 7.99], [2.09, 0.59, 7.98], [0.86, 1.75, 9.35], [1.56, 4.48, 9.36], [3.99, 3.69, 10.38], [3.29, 0.95, 10.38], [0.76, 0.21, 11.75], [1.66, 2.94, 11.75], [4.54, 2.13, 11.75], [2.74, 4.86, 11.75], [3.27, 0.98, 13.11], [4.01, 3.72, 13.11], [1.58, 4.49, 14.2], [0.85, 1.75, 14.2], [4.09, 5.27, 15.56], [3.19, 2.53, 15.56], [0.31, 3.35, 15.56], [2.11, 0.61, 15.56], [0.86, 1.78, 16.93], [1.56, 4.52, 16.93], [4.0, 3.73, 17.94], [3.28, 0.99, 17.95], [0.79, 0.24, 19.45], [1.64, 2.98, 19.48], [4.58, 2.13, 19.17], [2.68, 4.85, 19.2], [3.28, 1.03, 20.64], [4.03, 3.78, 20.62], [4.69, 1.25, 33.87], [4.68, 3.98, 34.32], [2.24, 2.56, 34.03], [2.24, 5.42, 34.04], [1.15, 3.98, 31.7], [1.23, 1.25, 31.69], [3.59, 5.32, 31.72], [3.59, 2.65, 31.72], [2.49, 1.25, 29.39], [2.5, 3.99, 29.39], [0.07, 2.61, 29.39], [0.07, 5.37, 29.39], [3.82, 3.99, 27.08], [3.8, 1.25, 27.06], [1.39, 5.35, 27.1], [1.38, 2.63, 27.12], [0.3, 1.24, 24.79], [0.31, 3.98, 24.76], [2.67, 2.62, 24.82], [2.67, 5.38, 24.77], [1.61, 4.0, 22.41], [1.22, 1.31, 21.91], [4.04, 5.28, 22.66], [3.92, 2.53, 22.7]], "largest_force_eV_per_A": 0.027}, "run_times": ["structure search with the learned potential PET-MAD and D3 (56 atoms): 178 s on 16 vCPUs (AMD EPYC).", "r²SCAN+rVV10 relaxation of a slab in our DFT code, 3 runs (24 to 56 atoms): 38 to 111 s each on 16 vCPUs (AMD EPYC).", "r²SCAN+rVV10 single point of a slab in our DFT code, 3 runs (24 to 56 atoms): 26 to 123 s each on 16 vCPUs (AMD EPYC, Intel Xeon)."]}